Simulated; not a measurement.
{"formula": "C9H7FeO4", "space_group": "P-1", "property": "effective masses", "method": {"name": "r²SCAN+rVV10 without spin–orbit coupling or phonons, as the bare bands' conductivity masses, averaged over each edge's carriers at 300 K", "program": "The DFT code and BoltzTraP2 26.3.1"}, "notes": ["A carrier's mass is the harmonic mean over directions.", "The distance to the next band is the least at one k-point, among the states within 0.1 eV of the edge.", "A density-of-states mass gives the effective density of states at 300 K, and can lie under the conductivity mass where a band isn't parabolic.", "Values are capped at 50 mₑ. A heavier mass is only rough, and the interpolation's noise can make it far too light.", "Coordinates of k are in the reciprocal axes of the conventional cell.", "The remaining notes are on the crystal's structure and ground state.", "In a crystal of molecules, the gap in r²SCAN+rVV10 was typically 35 to 45% narrower than by G₀W₀ in our tests."], "values": {"electron_mass_mₑ": 10, "electron_masses_by_direction_mₑ": {"at 15° from [10−1]": 5.5, "at 25° from the normal to the ac plane": 10, "at 16° from [111]": "over 50"}, "electron_density_of_states_mass_mₑ": 10, "effective_density_of_conduction_states_at_300_K_per_cm3": 8.3e+20, "conduction_bottom_at": "near k = (0.27, −0.15, 0.22)", "distance_to_the_next_conduction_band_eV": 0.56, "hole_mass_mₑ": 19, "hole_masses_by_direction_mₑ": {"at 4° from b": 7.4, "at 23° from [10−1]": "over 50", "at 12° from [101]": "over 50"}, "hole_density_of_states_mass_mₑ": 12, "effective_density_of_valence_states_at_300_K_per_cm3": 1e+21, "valence_top_at": "zone-boundary point k = (0, 0, 0.5)", "distance_to_the_next_valence_band_eV": 0.46}, "structure": {"cell": {"a": 6.449, "b": 6.648, "c": 9.909, "alpha": 88.9, "beta": 87.16, "gamma": 74.06}, "sites": [["Fe", "2i", 0.0013, 0.4863, 0.3743], ["H", "2i", 0.1071, 0.4787, 0.8954], ["H", "2i", 0.178, 0.8014, 0.7539], ["H", "2i", 0.1693, 0.0342, 0.3948], ["H", "2i", 0.1719, 0.0232, 0.9816], ["H", "2i", 0.3845, 0.9538, 0.0977], ["H", "2i", 0.411, 0.8169, 0.942], ["H", "2i", 0.4512, 0.2607, 0.3473], ["C", "2i", 0.0038, 0.4215, 0.1715], ["C", "2i", 0.033, 0.7506, 0.7545], ["C", "2i", 0.1489, 0.1644, 0.3251], ["C", "2i", 0.1669, 0.6027, 0.4873], ["C", "2i", 0.1893, 0.2756, 0.6485], ["C", "2i", 0.2129, 0.4402, 0.2028], ["C", "2i", 0.2983, 0.8962, 0.0223], ["C", "2i", 0.3, 0.2815, 0.2992], ["C", "2i", 0.3247, 0.5899, 0.1476], ["O", "2i", 0.1918, 0.752, 0.0847], ["O", "2i", 0.3013, 0.6926, 0.4759], ["O", "2i", 0.3112, 0.1162, 0.6679], ["O", "2i", 0.4831, 0.4321, 0.8446]], "relaxed_in": "r²SCAN+rVV10", "starting_structure": "a measured one from the Crystallography Open Database"}, "ground_state": {"method": "r²SCAN+rVV10", "program": "dft", "energy_above_hull_meV_per_atom": 270, "magnetic_order": "none"}, "notes_on_the_results": {"notes": ["Electrons, whose edge lies at a point near k = (0.27, −0.15, 0.22): 5.45 mₑ at 15° from [10−1], 10.1 at 25° from the normal to the ac plane and 52 at 16° from [111], with a harmonic mean of 9.96. Their density-of-states mass, with all bands and valleys, is 10.3 mₑ. At the edge's own wavevector, the next band lies 0.72 eV higher. Among the states within 0.1 eV of the edge, that vertical distance falls to about 0.56 eV.", "Holes, whose edge lies at the zone-boundary point k = (0, 0, 0.5): 7.40 mₑ at 4° from b, 59 at 23° from [10−1] and 170 at 12° from [101], with a harmonic mean of 19.0. Their density-of-states mass, with all bands and valleys, is 11.8 mₑ. At the edge's own wavevector, the next band lies 0.61 eV lower. Among the states within 0.1 eV of the edge, that vertical distance falls to about 0.46 eV."], "on_the_method": {"known_error": "We have no test on crystals of molecules or on bands as narrow as its electrons' and holes', whose masses depend strongly on the functional, and whose real carriers often hop as small polarons."}}, "run_times": {"this_property": ["r²SCAN+rVV10 single point with band energies, 5 runs (42 atoms, 24 k-points): from 6 s (bands at 1 k-point) to 31 s (bands at 320 k-points) on 16 vCPUs (AMD EPYC), summing to 98 s.", "BoltzTraP2, band interpolation and Boltzmann transport (42 atoms, 2 bands, 339 irreducible k-points): 2 s on 4 vCPUs (AMD EPYC).", "Together these used 26 vCPU-minutes."]}}